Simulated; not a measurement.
{"formula": "LaMnO3", "space_group": "Pnma", "property": "band gap", "method": {"name": "HSE06, without phonons or spin–orbit coupling", "program": "dft", "known_error": "In our tests HSE06 and r²SCAN disagreed on which magnets are half-metals, as on Co₂MnSi and Co₂FeSi, and we have no test of one spin's gap against measurement."}, "notes": ["HSE06 exaggerates a metal's splitting of the spins, and can make a half-metal of one that really has no such gap, or no moments.", "The calculation keeps the crystal's symmetry, so it could miss a gap that needs orbitals or charges to order, or atoms to pair.", "The remaining notes are on the crystal's structure and ground state.", "r²SCAN+U can choose the wrong magnetic order, or give one to a crystal that really has none."], "caution": "Some of these results are doubtful; see the notes after them.", "structure": {"cell": {"a": 5.56, "b": 7.865, "c": 5.548}, "sites": [["La", "4c", 0.0297, 0.25, 0.4934], ["Mn", "4a", 0, 0, 0], ["O", "4c", 0.4876, 0.25, 0.5728], ["O", "8d", 0.2181, 0.5391, 0.722]], "relaxed_in": "r²SCAN+U (U = 1.7 eV on Mn)", "starting_structure": "a measured one from the Crystallography Open Database"}, "values": {"band_gap_eV": 0.0, "gap_of_one_spin_eV": 5.21, "sizes_of_the_largest_moments_within_atomic_spheres_μB": {"Mn": 3.51}}, "measured": ["The measured optical gap is about 1.5 eV, the onset of absorption, between 10 and 300 K, by reflectance and Kramers–Kronig analysis, on a twinned crystal, taken here to be of the form with space group Pnma (Quijada et al., arXiv:cond-mat/0102437, 2001).", "Another published value of the optical gap is 1.1 eV, at an unstated temperature, by optical measurements, taken here to be of the form with space group Pnma (quoted by Horiba et al., arXiv:cond-mat/0406315, 2004).", "A measured optical gap includes the effect of vibrations, which usually narrow it, by as much as 1 eV in the widest gaps. The exciton's binding lowers it too, and only some calculations include that. It can lie above a calculated one where the gap is indirect or forbidden, or where it is read from a Tauc plot, which depends on the kind of transition that is assumed.", "Measured: band gap 1.3 eV (orthorhombic perovskite).", "Measured: optical gap 1.1 eV (orthorhombic perovskite, approximate).", "Measured: ordered moment 3.9 μB (perovskite, for Mn).", "Measured: ordered moment 3.7 μB (orthorhombic, for Mn, 4.2 K)."], "ground_state": {"method": "r²SCAN+U", "program": "dft", "energy_above_hull_meV_per_atom": 0, "band_gap_eV": 0.0, "magnetic_order": "ferromagnetic", "kind_of_order_is_decided_in_this_method": false}, "notes_on_the_results": {"notes": ["The relaxation evened out unequal bonds, which can close an insulator's gap, so this zero is probably false.", "The valence and conduction bands overlap, by at least 0.35 eV.", "It is a half-metal in HSE06: the minority spin has a gap of 5.21 eV, with the Fermi level about 3.0 eV above the gap's lower edge.", "In r²SCAN+U it is a half-metal too.", "The remaining notes are on the crystal's structure and ground state.", "A state with opposed spins, which keeps the starting structure's unequal bonds, lies a little higher, and the real crystal may be in it.", "The crystal comes out as a metal with its U, which suits insulators: a U favours moments, and an order of charges or orbitals that would open a gap can be missed."]}, "run_times": {"this_property": ["HSE06 single point with band energies, 2 runs (20 atoms, 64 k-points, bands at 9 k-points, spin-polarised): 10 to 11 min each on 16 vCPUs (AMD EPYC).", "PBEsol+U single point, 6 runs (20 atoms, 18 k-points, spin-polarised): 10 to 16 s each on 4 vCPUs (AMD EPYC), summing to 80 s.", "PBEsol+U search for the lowest filling of the orbitals (20 atoms, 18 k-points, spin-polarised, light settings): 11 s on 4 vCPUs (AMD EPYC).", "Together these used 5.9 vCPU-hours."]}}